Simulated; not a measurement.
{"formula": "Ti6SnSb", "space_group": "Amm2", "property": "magnetic moments under pressure", "method": {"name": "r²SCAN, from cells of slightly less and more volume with the shape and atoms relaxed, at 0 K", "program": "dft", "known_error": "In our tests of r²SCAN on three strongly magnetic metals, the net moment's fall with pressure was within 12% of the measured one in two of them, but three times too small in YFe₂, and in 29 crystals whose d ln m/d ln V was 1 or more, another meta-GGA found no magnetic order in half, and typically differed by a factor of two in the rest."}, "notes": ["The values leave out spin–orbit coupling.", "The remaining notes are on the crystal's structure and ground state.", "r²SCAN can give a metal moments that are too large, or that the real one lacks, and can choose the wrong order."], "caution": "Some of these results are doubtful; see the notes after them.", "structure": {"cell": {"a": 4.729, "b": 6.215, "c": 9.719}, "sites": [["Ti", "2a", 0, 0, 0], ["Ti", "2b", 0.5, 0, 0.2589], ["Ti", "4d", 0, 0.232, 0.7229], ["Ti", "4e", 0.5, 0.2341, 0.5369], ["Sn", "2a", 0, 0, 0.4591], ["Sb", "2b", 0.5, 0, 0.7993]], "relaxed_in": "r²SCAN", "starting_structure": "a calculated one from the Alexandria database"}, "values": {"log_moment_slope_with_log_volume": 3.61, "hydrostatic_bulk_modulus_GPa": 117}, "ground_state": {"method": "r²SCAN", "program": "dft", "energy_above_hull_meV_per_atom": 10, "magnetic_order": "antiferromagnetic"}, "notes_on_the_results": {"notes": ["With 2% less and more volume (steps of 0.02 in ln V), and the shape and atoms relaxed, in the same magnetic order, the pressure changes by +2.45 and −2.24 GPa, which is a bulk modulus of 117 GPa. Each 1% of volume changes a by 0.27%, b by 0.36% and c by 0.37%.", "The integral of the spin density's size, which is 0.38 μB per atom, changes by −7.25% when squeezed and by +7.20% when stretched, so d ln m/d ln V is 3.61.", "Its elastic constants didn't settle whether the structure is mechanically stable, and these results are for it with its symmetry kept.", "The remaining notes are on the crystal's structure and ground state.", "Another structure of this formula, one from OQMD in space group Pm-3, lies 6 meV per atom below the crystal."]}, "run_times": {"this_property": ["r²SCAN relaxation in a fixed cell, 6 runs (16 atoms, 320 k-points, spin-polarised): from 61 s to 2.3 min (both of those: 4 steps) on 16 vCPUs, summing to 9.3 min."]}}